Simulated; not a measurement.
{"formula": "Sc2(SeO3)(SeO4)(TeO3)", "space_group": "P2_1/c", "property": "electric field gradients and quadrupole couplings", "method": {"name": "r²SCAN", "program": "dft", "known_error": "In our tests on 74 crystals, 83 quadrupole couplings of various elements lay typically 10% from the measured ones, and within 25% four times in five, though small ones can be far off."}, "notes": ["The gradients are for atoms at rest. Vzz is the tensor's principal value of largest size. A coupling is the size of eQVzz/h, for the isotope's tabulated quadrupole moment Q (Stone, IAEA, INDC(NDS)-0833, 2021). A site's number counts its element's sites in the structure's order.", "Spin–orbit coupling is left out, which can move the gradients at and beside Te. In our tests it moved some heavy elements' by next to nothing, and Bi's in Bi₂Se₃ by over half.", "The remaining notes are on the crystal's structure and ground state.", "The gap in r²SCAN is typically 20 to 30% too narrow, by our tests."], "caution": "Some of these results are doubtful; see the notes after them.", "structure": {"cell": {"a": 6.549, "b": 11.065, "c": 12.488, "beta": 100.95}, "sites": [["Sc", "4e", 0.1944, 0.1541, 0.4091], ["Sc", "4e", 0.2506, 0.6979, 0.5308], ["Te", "4e", 0.3265, 0.5225, 0.1712], ["Se", "4e", 0.1256, 0.652, 0.7811], ["Se", "4e", 0.2974, 0.1086, 0.0429], ["O", "4e", 0.0765, 0.1927, 0.0044], ["O", "4e", 0.0665, 0.5246, 0.8356], ["O", "4e", 0.0922, 0.2213, 0.7687], ["O", "4e", 0.1474, 0.6457, 0.0986], ["O", "4e", 0.2432, 0.5206, 0.4725], ["O", "4e", 0.2691, 0.7372, 0.8737], ["O", "4e", 0.2682, 0.6198, 0.689], ["O", "4e", 0.3071, 0.0793, 0.5527], ["O", "4e", 0.4247, 0.189, 0.9573], ["O", "4e", 0.4367, 0.1101, 0.3401]], "relaxed_in": "r²SCAN", "starting_structure": "a measured one from the Crystallography Open Database"}, "values": {"sites": {"Sc1": {"Vzz_1e21_V_per_m2": 4.1, "asymmetry": 0.58, "Vzz_axis": "at 86° to its shortest bond (to O)", "isotope": "45Sc", "quadrupole_coupling_size_MHz": 21.8, "highest_NQR_line_MHz": 4.51}, "Sc2": {"Vzz_1e21_V_per_m2": -3.45, "asymmetry": 0.38, "Vzz_axis": "at 25° to its shortest bond (to O)", "isotope": "45Sc", "quadrupole_coupling_size_MHz": 18.3, "highest_NQR_line_MHz": 3.87}, "Te": {"Vzz_1e21_V_per_m2": -48.7, "asymmetry": 0.23}, "Se1": {"Vzz_1e21_V_per_m2": 2.24, "asymmetry": 0.97}, "Se2": {"Vzz_1e21_V_per_m2": -35.8, "asymmetry": 0.12}, "O1": {"Vzz_1e21_V_per_m2": 13.6, "asymmetry": 0.24, "isotope": "17O", "quadrupole_coupling_size_MHz": 8.42, "highest_NQR_line_MHz": 2.5}, "O2": {"Vzz_1e21_V_per_m2": 17.4, "asymmetry": 0.1, "isotope": "17O", "quadrupole_coupling_size_MHz": 10.8, "highest_NQR_line_MHz": 3.22}, "O3": {"Vzz_1e21_V_per_m2": 17.9, "asymmetry": 0.09, "isotope": "17O", "quadrupole_coupling_size_MHz": 11.1, "highest_NQR_line_MHz": 3.31}, "O4": {"Vzz_1e21_V_per_m2": 9.63, "asymmetry": 0.2, "isotope": "17O", "quadrupole_coupling_size_MHz": 5.96, "highest_NQR_line_MHz": 1.77}, "O5": {"Vzz_1e21_V_per_m2": 13.4, "asymmetry": 0.13, "isotope": "17O", "quadrupole_coupling_size_MHz": 8.29, "highest_NQR_line_MHz": 2.48}, "O6": {"Vzz_1e21_V_per_m2": 16.8, "asymmetry": 0.12, "isotope": "17O", "quadrupole_coupling_size_MHz": 10.4, "highest_NQR_line_MHz": 3.12}, "O7": {"Vzz_1e21_V_per_m2": 17.2, "asymmetry": 0.13, "isotope": "17O", "quadrupole_coupling_size_MHz": 10.6, "highest_NQR_line_MHz": 3.18}, "O8": {"Vzz_1e21_V_per_m2": 11.0, "asymmetry": 0.14, "isotope": "17O", "quadrupole_coupling_size_MHz": 6.84, "highest_NQR_line_MHz": 2.04}, "O9": {"Vzz_1e21_V_per_m2": 13.5, "asymmetry": 0.29, "isotope": "17O", "quadrupole_coupling_size_MHz": 8.33, "highest_NQR_line_MHz": 2.46}, "O10": {"Vzz_1e21_V_per_m2": 10.1, "asymmetry": 0.21, "isotope": "17O", "quadrupole_coupling_size_MHz": 6.26, "highest_NQR_line_MHz": 1.86}}}, "ground_state": {"method": "r²SCAN", "program": "dft", "energy_above_hull_meV_per_atom": 21, "magnetic_order": "none"}, "notes_on_the_results": {"notes": ["Where the asymmetry is near 1, Vzz's sign and axis say little."]}, "run_times": {"this_property": ["r²SCAN single point with electric field gradients (60 atoms, 54 k-points): 42 s on 16 vCPUs (AMD EPYC)."]}}